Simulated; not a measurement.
{"formula": "SrGeTeO6", "space_group": "P312", "property": "point defect", "of": {"defect": "Te vacancy"}, "method": {"name": "r²SCAN supercell at one k-point, searched from several starting structures in PBEsol, corrected for its size, and set against HSE06's band edges", "program": "VASP 6.6.1, with our DFT code for the band edges and the permittivity, and pydefect 0.10.1 for the correction", "known_error": "This sort of defect wasn't checked systematically, but donors' levels deeper than 0.1 eV were 0.4 eV from measured ones on average, and anion vacancies' 0.6 eV; formation energies were 0.5 eV off for Schottky and Frenkel pairs, nearly all in halides, and a like calculation of neutral oxygen vacancies was 0.8 eV off."}, "notes": ["Charges from +4 to −6 were calculated, in a supercell of 72 atoms whose images lie 10.2 Å apart. There, at one mean-value k-point, away from Γ, VASP relaxed 85 defect structures with PBEsol, and then, with r²SCAN, the best at each charge that the defect held. A relaxation stops, often at its first step in the second functional, once it is predicted to gain under 4 meV more in the first or 8 meV in the second, and that gain is counted. One that runs out of steps may have up to 50 meV left. The size correction (after Kumagai and Oba) uses a static permittivity of 6.9 to 10.1 by axis.", "Only the nearest neighbours are listed, so longer bonds may be left out.", "The remaining notes are on the crystal's structure and ground state.", "The gap in r²SCAN is typically 20 to 30% too narrow, by our tests."], "caution": "Some of these results are doubtful; see the notes after them.", "values": {"stable_charges": null, "transition_levels": null, "formation_energy_with_fermi_level_at_valence_band_top_eV": null, "formation_energy_with_fermi_level_in_mid_gap_eV": null}, "structure": {"cell": {"a": 5.079, "c": 5.442}, "sites": [["Sr", "1a", 0, 0, 0], ["Ge", "1d", "1/3", "2/3", 0.5], ["Te", "1f", "2/3", "1/3", 0.5], ["O", "6l", 0.004, 0.3823, 0.6977]], "relaxed_in": "r²SCAN", "starting_structure": "a measured one from the Crystallography Open Database"}, "ground_state": {"method": "r²SCAN", "program": "our DFT code", "energy_above_hull_meV_per_atom": 0, "magnetic_order": "none"}, "notes_on_the_results": {"notes": ["The band edges are HSE06's, by our DFT code, 5.1 eV apart. Aligned by the mean electrostatic potential, HSE06's valence-band top lies 0.84 eV below r²SCAN's, and its conduction-band bottom 0.33 eV above r²SCAN's, whose gap is 3.96 eV with the supercell's settings. These values leave out spin–orbit coupling, which hardly changes the ground state's gap. Unless it is said below, a deep level stays put while those edges move, so its depth changes by that edge's shift.", "The defect's levels aren't settled, since at a charge of 0 and −6 a run didn't finish or didn't settle.", "The study goes on without counting those runs of the defect, so none of the numbers below is settled. That leaves no calculated state at a charge of −6, though one there may be stable. It may lie far lower, so any formation energy below may be far too high, and any charge beyond those that were calculated is a guess. As the Fermi level rises through the gap, the defect's charge goes from +3 to +2, then +1, then −1, then −2, then −3, then −4. (+3/+2) lies 0.89 eV above the valence-band top and 4.24 eV below the conduction-band bottom. (+2/+1) lies 2.27 eV above the valence-band top and 2.86 eV below the conduction-band bottom. (+1/−1) lies 2.57 eV above the valence-band top and 2.56 eV below the conduction-band bottom. It takes more than one electron at once (negative U), and there the charge 0 lies 0.18 eV higher. (−1/−2) lies 3.84 eV above the valence-band top and 1.29 eV below the conduction-band bottom. (−2/−3) isn't settled: it comes out 4.11 eV above the valence-band top and 1.02 eV below the conduction-band bottom, but would move towards the trapped hole's level by as much as that one is too deep. The crossing (−2/−4) doesn't depend on that, and lies 4.53 eV above the valence-band top. (−3/−4) lies 4.95 eV above the valence-band top and 0.17 eV below the conduction-band bottom: its hole traps itself on a single O (one with 1 Ge and 2 Sr neighbours). That comes from the closed shell's own orbital, counted from the band edge, which avoids the self-interaction that spreads such a carrier. This level moves with that edge, so HSE06's shift is no part of its depth.", "At a charge of −4, its 6 nearest O (at first 1.93 Å away) move by up to 0.6 Å outwards and 0.3 Å inwards, and two O have formed a bond of 1.48 Å. At a charge of −2, one O atom nearby moves 1.6 Å, and then has 2 O at 1.46 to 1.50 Å. At a charge of −1, with one unpaired electron and 80% of the atoms' spin on two O, one O atom nearby moves 2.4 Å, into the empty site, and then has 2 O at 1.42 to 1.47 Å. At a charge of +1, with one unpaired electron and 88% of the atoms' spin on two O, one O atom nearby moves 1.8 Å, into the empty site, and then has 2 O at 1.43 to 1.48 Å, while one other O atom moves 1.3 Å, and 5 atoms have between them formed 3 O–O bonds of 1.35 to 1.48 Å. At a charge of +2, one O atom nearby moves 1.7 Å, and then has 2 O at 1.44 to 1.47 Å, while 2 other O atoms move 1.0 to 1.5 Å, and 6 atoms have between them formed 4 O–O bonds of 1.42 to 1.48 Å. At a charge of −3 the defect has the trapped hole. 75% of its orbital is on one O, with 13% on another O nearby. The first O's bond to Ge, of 1.76 Å, lengthens by 0.06 Å, and its 2 bonds to Sr, of 2.27 to 3.21 Å, lengthen by between 0.15 and 0.40 Å. The O moves 0.26 Å relative to those neighbours.", "Formation energy, not settled: 9.56 eV with the Fermi level in mid-gap (3.84 eV at the valence-band top and 4.51 eV at the conduction-band bottom), under the conditions of growth that favour the defect most, with a chemical potential, counted from the element at 0 K, of −1.84 eV for Te, in equilibrium with O₂ gas at 1000 K and 1 bar and solid SrGeO₃ from the Materials Project. Under the conditions that favour it least, it costs 1.79 eV more.", "At a charge of 0 the defect can capture an electron from the conduction-band bottom, which frees 2.74 eV. Its luminescence isn't settled, since its levels aren't, so these numbers are only for information. The atoms then move, by 4.0 amu^½ Å in mass-weighted distance, and give 1.56 eV to phonons, so the emission peaks at 1.18 eV. Of that relaxation, 0.41 eV is the correction for the cell's size, mostly for the ions' polarisation beyond it. The motion and its forces are only those within the cell. By the forces that set off that motion, the phonons' mean energy is 56 meV, and so the Huang–Rhys factor is 28. That makes the band 0.69 eV wide at half its height in the cold, and 0.78 eV at 300 K. The two states' parabolas cross 0.22 eV up, which is the classical barrier to capture without light. Any error in HSE06's gap passes into these energies. This capture is at the level (0/−1), 2.39 eV above the valence-band top and 2.74 eV below the conduction-band bottom. That isn't among the levels above, since the state at a charge of 0 misses being stable by 0.18 eV where it comes nearest. In that state, one O atom nearby moves 2.4 Å, into the empty site, and then has 2 O at 1.41 to 1.50 Å.", "At a charge of 0 and −6 at least one starting structure didn't settle, or rearranged the whole cell, and is left out. At a charge of −4 or above, the vacancy's holes can bond the anions around it in many ways. So further starting structures brought those anions together, or moved one towards the empty site. The most promising new structures, if any, were also relaxed in r²SCAN, and count where it finds them clearly lower. A still lower one isn't ruled out. Not every starting structure settled in the search for a distortion that traps a hole at a charge of −4, so a lower state at a charge of −3 may have been missed.", "These further numbers aren't settled. At a charge of −3 the search for a trapped hole found one that is bound by 5.02 eV, but its level reached the gap's other edge, where this method can't follow it."]}, "run_times": {"this_property": ["Our DFT code, r²SCAN single point (9 atoms, 81 k-points): 11 s on 4 vCPUs (AMD EPYC).", "Our DFT code, HSE06 single point with band energies (9 atoms, 4×4×4 k-mesh, bands at 1 k-point): 19 s on 16 vCPUs (AMD EPYC).", "Our DFT code, r²SCAN single point with band energies (9 atoms, 6×6×6 k-mesh, bands at 4 k-points): 11 s on 4 vCPUs (AMD EPYC).", "Our DFT code, r²SCAN DFPT Γ-point phonons, permittivity and Born charges with their ground state (9 atoms, 81 k-points, further k-points of its own for the field's response): 14 s on 16 vCPUs (AMD EPYC).", "pydefect, finite-size charge corrections, 109 runs: 2 to 5 s each on 4 vCPUs, summing to 4.5 min.", "Its runs, timed or not, include those on the perfect crystal, and any on an element, but not those behind its hull of competing phases."]}}